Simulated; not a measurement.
{"formula": "Sc2NbNi9", "space_group": "P4/mmm", "property": "Bader charges", "method": {"name": "r²SCAN, with Bader's analysis of the density", "program": "our DFT code", "known_error": "In our tests on over 100 crystals, our DFT code's and VASP's mean charges of an element differed by 0.01 e in the median, and by about 0.3 e at most, in perchlorates, where our DFT code's match a calculation with all the electrons."}, "notes": ["Sites are numbered by element in the order of the structure's list, and are given only where an element's atoms differ by 0.05 e or more.", "A Bader charge is not an oxidation state: in a salt it's usually smaller, and in an alloy it also counts how the atoms share the space.", "Our own script averages the atoms' charges, and gives any maximum of the density on a bond between two like atoms of a non-metal or metalloid to those atoms.", "Electrons between the atoms, as in an electride, count as an atom's unless the density has a maximum there."], "caution": "The crystal's structure or ground state is in some doubt; see the notes after the results.", "values": {"mean_charges_e": {"Sc": 1.5, "Nb": 1.27, "Ni": -0.48}, "charges_of_unlike_sites_e": {"Ni1": -0.4, "Ni2": -0.52, "Ni3": -0.52, "Ni4": -0.45}, "mean_basin_volumes_Å3": {"Sc": 9.3, "Nb": 12.1, "Ni": 12.9}}, "structure": {"cell": {"a": 3.653, "c": 11.003}, "sites": [["Sc", "2g", 0, 0, 0.3352], ["Nb", "1a", 0, 0, 0], ["Ni", "1c", 0.5, 0.5, 0], ["Ni", "2e", 0, 0.5, 0.5], ["Ni", "2h", 0.5, 0.5, 0.3296], ["Ni", "4i", 0, 0.5, 0.1606]], "relaxed_in": "r²SCAN", "starting_structure": "a calculated one from the Alexandria database"}, "ground_state": {"method": "r²SCAN", "program": "our DFT code", "energy_above_hull_meV_per_atom": 5, "magnetic_order": "ferromagnetic", "kind_of_order_is_decided_in_this_method": false}, "notes_on_the_results": {"notes": ["The remaining notes are on the crystal's structure and ground state.", "The magnetic order is undecided, since no order with opposed spins was tried. DFT often gives a metal weak moments that the real one lacks, so this one's may not be real."]}, "run_times": {"this_property": ["Our DFT code, r²SCAN single point with Bader charges (12 atoms, 588 k-points, spin-polarised): 60 s on 16 vCPUs (AMD EPYC)."]}}